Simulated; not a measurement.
{"formula": "ZrP2O7", "space_group": "Pa-3", "property": "refractive index and optical absorption", "method": {"name": "r²SCAN by independent particles, moved to HSE06's gap, without excitons, local fields, phonons or spin–orbit coupling", "program": "dft", "known_error": "In our tests on 54 crystals with direct gaps over 1.2 eV, it missed the refractive index measured below the gap by 3% on average, while Abbe numbers were about a quarter too high, and absorption near the edge was often only half the measured."}, "notes": ["The onsets share the error of HSE06's gap. In our tests on 19 crystals other than halides to which it gave over 6 eV, HSE06 missed the measured gap, mostly an edge of absorption, by 0.65 eV on average, and was usually too narrow.", "The remaining notes are on the crystal's structure and ground state.", "A real form can lie above another if it is made at high pressure or temperature. DFT can also misrank two forms, as r²SCAN puts rutile above anatase, and hcp Co above bcc.", "The gap in r²SCAN is typically 20 to 30% too narrow, by our tests."], "structure": {"cell": {"a": 8.469}, "sites": [["Zr", "4a", 0, 0, 0], ["P", "8c", 0.3928, 0.3928, 0.3928], ["O", "4b", 0.5, 0.5, 0.5], ["O", "24d", 0.0572, 0.7241, 0.4217]], "relaxed_in": "r²SCAN", "starting_structure": "a calculated one from the Materials Project"}, "values": {"refractive_index_at_long_wavelengths": 1.61, "electronic_permittivity": 2.6, "refractive_index_at_589_nm": 1.63, "abbe_number": 48, "onset_of_direct_absorption_at_1_per_μm_eV": 6.7, "onset_above_band_gap_eV": 0.2, "onset_of_direct_absorption_at_10_per_μm_eV": 6.84, "direct_absorption_at_589_nm_per_μm": 0, "efficiency_of_an_ideal_solar_cell_0.5_μm_thick_by_direct_absorption_percent": 0.0}, "ground_state": {"method": "r²SCAN", "program": "dft", "energy_above_hull_meV_per_atom": 18, "magnetic_order": "none"}, "notes_on_the_results": {"notes": ["Every transition is moved up by 1.19 eV, which makes the least direct gap 6.57 eV, as in HSE06. The band gap in HSE06 is 6.50 eV, and without phonons nothing is absorbed between the two.", "The transition across r²SCAN's least direct gap, at Γ, is forbidden or nearly so: its Kane energy 2|p|²/m is under 0.01 eV. The first transition at that point whose mean Kane energy is 1 eV or more lies 0.29 eV higher.", "Up to 14 eV, the mean ε₂, smoothed, has peaks of 4.9 at 7.1 eV, 1.4 at 8.8 eV and 2.8 at 12.4 eV.", "The remaining notes are on the crystal's structure and ground state.", "The crystal lies 18 meV per atom above another structure of this formula, one built by analogy with a form of HfP₂O₇, in space group P2_1/c."]}, "run_times": {"this_property": ["HSE06 single point with band energies (40 atoms, 3×3×3 k-mesh, bands at 2 k-points): 50 s on 16 vCPUs (AMD EPYC).", "r²SCAN single point with independent-particle optics, 2 runs (40 atoms, 32 k-points): 31 s (1 k-point for the optics, 98 empty bands) and 9.4 min (146 empty bands) on 4 vCPUs (AMD EPYC).", "Together these used 53 vCPU-minutes."]}}